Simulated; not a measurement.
{"formula": "PrSn2", "space_group": "Cmmm", "property": "relaxed structure and formation energy", "method": {"name": "r²SCAN", "program": "our DFT code", "known_error": "On compounds of trivalent lanthanides with 4f in the core in our tests, it missed measured volumes by 1.5% and five formation enthalpies by 0.1 eV per atom on average. Its competing phases and elements may have used one too. Put on one zero, their energies agreed within 0.13 meV per atom in nine of ten, but about one magnetic run in fifty ended in another state."}, "notes": ["A learned potential took the relaxation's first steps, and DFT finished it. No distortion of lower symmetry was looked for, except any that an order of spins or orbitals brings, so the crystal may be unstable against one.", "The values with spin–orbit coupling rest on a further run, with no atom moved. All the others leave it out. The coupling's change in the states at the Fermi level is from a coarse mesh of k-points, which in our tests left it up to 0.06 per eV per atom off.", "The hull is built from a list of measured and predicted phases of these elements, in the same method. Most of those were relaxed by a learned potential and then loosely by DFT, which in a few left the potential's cell as it was.", "The states at the Fermi level are averaged over about 0.1 eV.", "A label such as Sn1 counts that element's sites, in the structure's order.", "The formation energy is relative to double hcp Pr and grey Sn.", "Pr is calculated as trivalent, with its 4f electrons held in the core, so their moment and levels are left out. Its PAW file is pslibrary's, regenerated with an added f projector that was set by agreement with VASP.", "Holding 4f in the core leaves false steps in formation energy from one lanthanide to the next. The energy above the hull mostly cancels these steps. r²SCAN puts grey tin, the reference for Sn, about 0.1 eV per atom too far below white tin, the metal (against the real difference in Mehl et al., arXiv:2010.07168). So a metal's formation energy can be about 0.1 eV too high for each Sn atom, as our fit to measured intermetallics also finds, with a wide scatter. That changes its energy above the hull only where elemental Sn is a competing phase. A frozen 4f shell overstates the lanthanides' contraction. In our r²SCAN tests against measured cells, insulators' volumes were typically 2% too large with Pr or Nd and 1 to 2% too small with Dy to Tm, against 0.5% too large with Y, La or Lu.", "Its values with spin–orbit coupling are our DFT code's without it, plus the changes that VASP finds in r²SCAN, since our DFT code can't add it with our PAW files that hold 4f electrons in the core."], "values": {"formation_energy_eV_per_atom": -0.683, "energy_above_hull_meV_per_atom": 0, "band_gap_eV": 0.0, "states_at_fermi_level_per_eV_per_atom": 0.4, "unenhanced_sommerfeld_coefficient_mJ_per_K2_per_mol_of_atoms": 0.94, "density_g_per_cm3": 7.31, "volume_Å3_per_atom": 28.65, "magnetic_order_without_4f_moments": "none", "formation_energy_with_spin_orbit_eV_per_atom": -0.684, "band_gap_with_spin_orbit_eV": 0.0, "states_at_fermi_level_with_spin_orbit_per_eV_per_atom": 0.41, "dimensions_of_bonding": 3, "is_polar": false, "nearest_neighbours_Å": {"Sn–Sn": 2.99, "Pr–Sn": 3.28}, "neighbours": {"Pr": "10 Sn at 3.28 to 3.61 Å", "Sn1": "4 Sn at 3.20 Å and 4 Pr at 3.28 Å", "Sn2": "4 Sn at 3.20 Å and 4 Pr at 3.31 Å", "Sn3": "2 Sn at 2.99 Å (97° apart) and 6 Pr (4 at 3.30 and 2 at 3.61 Å)"}, "lowest_mixture_of_other_formulas": [{"formula": "Pr5Sn11", "space_group": "Immm", "share_of_atoms": 0.667, "formation_energy_eV_per_atom": -0.648, "structure_is_by_analogy": true}, {"formula": "Pr3Sn5", "space_group": "Fdd2", "share_of_atoms": 0.333, "formation_energy_eV_per_atom": -0.753, "structure_is_by_analogy": true}], "energy_above_that_mixture_meV_per_atom": 0}, "structure": {"cell": {"a": 4.484, "b": 16.769, "c": 4.571}, "sites": [["Pr", "4i", 0, 0.3574, 0], ["Sn", "2a", 0, 0, 0], ["Sn", "2c", 0.5, 0, 0.5], ["Sn", "4j", 0, 0.1912, 0.5]], "relaxed_in": "r²SCAN", "before_relaxation": {"source": "a calculated one from the Materials Project", "space_group": "Cmmm", "cell": {"a": 4.495, "b": 16.508, "c": 4.607}, "sites": [["Pr", "4i", 0, 0.3566, 0], ["Sn", "2a", 0, 0, 0], ["Sn", "2c", 0.5, 0, 0.5], ["Sn", "4j", 0, 0.1891, 0.5]]}}, "notes_on_the_results": {"notes": ["Another structure of this formula, one built by analogy with a form of GdSn₂, in space group Cmcm, is level with the crystal, and has nearly the same volume.", "No lower state came from starting with parallel spins."]}, "run_times": {"relaxation_and_ground_state": ["The learned potential PET-OMat, first guess at the structure, which DFT may not use (6 atoms): 8 s on 4 vCPUs (Intel Xeon).", "Our DFT code, r²SCAN single point, 5 runs (6 atoms): from 8 s (216 k-points, light settings) to 18 s (540 k-points) on 4 vCPUs (AMD EPYC), summing to 61 s.", "Our DFT code, r²SCAN relaxation (6 atoms, 216 k-points, 7 steps): 22 s on 4 vCPUs (AMD EPYC).", "Our DFT code, r²SCAN single point with band energies (6 atoms, 280 k-points, bands at 220 k-points): 7 s on 16 vCPUs (AMD EPYC)."]}}